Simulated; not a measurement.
{"formula": "CaBi2O4", "space_group": "C2/m", "property": "orbital make-up of the electronic states", "method": {"name": "r²SCAN, with Löwdin's projections of the states", "program": "our DFT code", "known_error": "In our tests on 61 crystals, our DFT code and VASP agreed within 0.05 eV on a centre and 1 point on a share nine times in ten, but another choice of orbitals often changes a share by 10 to 60% of itself, and typically moves a centre by 0.1 eV, or by 0.3 for an early metal's d and 0.7 for a metal's p."}, "notes": ["Our DFT code projects the states on free atoms' orbitals, made orthogonal by Löwdin's method, and our own script averages over energy, so counts and shares are approximate.", "A shell's centre is the mean energy of the middle 80% of its filled states, over all its element's atoms, and its marks are the means around their 10% and 90% points. Its count includes its share of the bonds, so a formally empty shell has one too.", "What a shell has below the lowest energy that is counted, as in the 2s bands of N, O and F, is left out, so its count can be short.", "Energies are from the valence-band top, and states are counted down to −12 eV, or −17 for Bi 6s. A shell may have gaps between its marks, so its centre is a mean and needn't be a level. Weight in a distant band can pull a mark far out, and the centre too.", "The shares of the highest filled and the lowest empty state are means over any states that are degenerate with them. Those within 0.3 eV can differ, since a flatter band nearby can outweigh that state.", "The rest of the states lies in shells that aren't named, such as most elements' outer s, or in no orbital, as between the atoms. Most metals' empty p shells aren't projected on, so their neighbours' counts and shares take in part of that weight.", "The empty d shell of Ca is projected on for the shares, and not for the counts.", "The d shell of Ca is wide enough to take in part of the neighbours' states, so its weight in the filled states can be too high.", "These states are calculated without spin–orbit coupling, which would split Bi 6p."], "values": {"filled_shells": {"Bi 6s": {"electrons_per_atom": 1.7, "centre_eV": -8.25, "lower_mark_eV": -9.5, "upper_mark_eV": -0.9}, "Bi 6p": {"electrons_per_atom": 1.5, "centre_eV": -3.15, "lower_mark_eV": -4.4, "upper_mark_eV": -1.0}, "O 2p": {"electrons_per_atom": 5.1, "centre_eV": -2.02, "lower_mark_eV": -4.5, "upper_mark_eV": -0.6}}, "shares_within_0.3_eV_of_the_valence_band_top_percent": {"O 2p": 74, "Bi 6s": 13, "Bi 6p": 10, "Ca 3d": 1, "the rest": 3}, "shares_within_0.3_eV_of_the_conduction_band_bottom_percent": {"Bi 6p": 49, "O 2p": 14, "Ca 3d": 12, "Bi 6s": 10, "the rest": 15}, "shares_of_the_highest_filled_state_percent": {"O 2p": 73, "Bi 6s": 14, "Bi 6p": 10, "the rest": 3}, "shares_of_the_lowest_empty_state_percent": {"Bi 6p": 48, "Ca 3d": 14, "O 2p": 13, "Bi 6s": 11, "the rest": 14}}, "structure": {"cell": {"a": 11.241, "b": 3.519, "c": 6.653, "beta": 112.82}, "sites": [["Ca", "2a", 0, 0, 0], ["Bi", "4i", 0.2131, 0, 0.7294], ["O", "4i", 0.1831, 0, 0.3236], ["O", "4i", 0.368, 0, 0.0434]], "relaxed_in": "r²SCAN", "starting_structure": "a calculated one from the Alexandria database"}, "ground_state": {"method": "r²SCAN", "program": "our DFT code", "energy_above_hull_meV_per_atom": 27, "magnetic_order": "none"}, "notes_on_the_results": {"notes": ["The remaining notes are on the crystal's structure and ground state.", "The crystal lies 27 meV per atom above another structure of this formula, one from the Materials Project in space group C2/c.", "Without spin–orbit coupling, a wide gap in r²SCAN of an oxide of Bi is typically within about 10% of the measured edge of absorption."]}, "run_times": {"this_property": ["Our DFT code, r²SCAN single point with density of states, 2 runs (7 atoms, 256 k-points, 2,601-point k-mesh for the density of states): 14 to 18 s each on 16 vCPUs (AMD EPYC).", "Of these, the runs added for the analysis of the shells (methods run: r²SCAN) used 4.8 vCPU-minutes.", "Of these, the runs added for the analysis of the band edges (methods run: r²SCAN) used 3.7 vCPU-minutes.", "A calculation may also rest on runs that weren't added for it."]}}